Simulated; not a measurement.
{"formula": "Mg2PdAu4Zn", "space_group": "P4/mmm", "property": "electric field gradients and quadrupole couplings", "method": {"name": "r²SCAN", "program": "our DFT code", "known_error": "These runs use's own PAW data, which differ from the ground state's."}, "notes": ["The gradients are for atoms at rest. Vzz is the tensor's principal value of largest size. A coupling is the size of eQVzz/h, for the isotope's tabulated quadrupole moment Q (Stone, IAEA, INDC(NDS)-0833, 2021). A site's number counts its element's sites in the structure's order.", "Spin–orbit coupling is left out, which can move the gradients at and beside Au. In our tests it moved some heavy elements' by next to nothing, and Bi's in Bi₂Se₃ by over half."], "caution": "Some of these results are doubtful; see the notes after them.", "structure": {"cell": {"a": 4.216, "c": 7.421}, "sites": [["Mg", "1a", 0, 0, 0], ["Mg", "1d", 0.5, 0.5, 0.5], ["Pd", "1b", 0, 0, 0.5], ["Au", "4i", 0, 0.5, 0.2411], ["Zn", "1c", 0.5, 0.5, 0]], "relaxed_in": "r²SCAN", "starting_structure": "a calculated one from the Open Quantum Materials Database"}, "values": {"sites": {"Mg1": {"Vzz_1e21_V_per_m2": -0.29, "asymmetry": 0.0, "isotope": "25Mg", "quadrupole_coupling_size_MHz": 1.4, "highest_NQR_line_MHz": 0.42}, "Mg2": {"Vzz_1e21_V_per_m2": 0.21, "asymmetry": 0.0, "isotope": "25Mg", "quadrupole_coupling_size_MHz": 1.0, "highest_NQR_line_MHz": 0.301}, "Pd": {"Vzz_1e21_V_per_m2": -3.66, "asymmetry": 0.0, "isotope": "105Pd", "quadrupole_coupling_size_MHz": 58.5, "highest_NQR_line_MHz": 17.5}, "Au": {"Vzz_1e21_V_per_m2": -8.43, "asymmetry": 0.6, "Vzz_axis": "at right angles to c", "isotope": "197Au", "quadrupole_coupling_size_MHz": 111, "highest_NQR_line_MHz": 59.0}, "Zn": {"Vzz_1e21_V_per_m2": -0.23, "asymmetry": 0.0, "isotope": "67Zn", "quadrupole_coupling_size_MHz": 0.678, "highest_NQR_line_MHz": 0.203}}}, "ground_state": {"method": "r²SCAN", "program": "our DFT code", "energy_above_hull_meV_per_atom": 51, "magnetic_order": "none"}, "notes_on_the_results": {"notes": ["By Löwdin's projections in our DFT code, Au's d orbitals hold 9.80 electrons, and dxy + dx²−y² − (dxz + dyz)/2 − dz² is 0.00, with z along the axis of Vzz. These counts move charge from anions to cations, so they compare only between sites with like neighbours, and to about 0.03 electron. A positive imbalance makes Vzz more positive, but uneven p orbitals, which aren't counted, often outweigh it.", "The gradient at Pd is what is left of large parts that cancel. In our repeats of gradients over 0.3 × 10²¹ V/m² that passed our other checks, our DFT code's and VASP's sizes differed by over a quarter at 3 of 36 sites of Pd.", "The gradient at Au is less sure than the known error says. Those of linear gold(I) were 11 to 38% too small, and those of square-planar gold(III) up to 1.9 mm/s off, most of all where the measured one is near zero.", "At Mg1, Mg2, Pd and Zn, a coarser mesh of k-points may change the gradient by up to a quarter, or by 0.04 × 10²¹ V/m² where it is small."]}, "run_times": {"this_property": ["Our DFT code, r²SCAN single point with electric field gradients (8 atoms, 3,072 k-points): 2.3 min on 4 vCPUs (Intel Xeon).", "Our DFT code, r²SCAN single point with electric field gradients on a coarser k-mesh as a check (8 atoms, 1,440 k-points): 53 s on 4 vCPUs (Intel Xeon).", "Our DFT code, r²SCAN single point (8 atoms, 648 k-points): 23 s on 4 vCPUs (AMD EPYC).", "Together these used 14 vCPU-minutes."]}}